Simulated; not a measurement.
{"formula": "MgSnAsP", "space_group": "I2_12_12_1", "property": "thermal expansion", "method": {"name": "the quasi-harmonic approximation to first order (Grüneisen's relation), by finite displacements in r²SCAN+rVV10", "program": "The DFT code for the forces and stresses, with our own scripts for the phonons and their sums", "known_error": "In our test of r²SCAN on 31 insulators without moments, mostly simple and all bonded in three dimensions, which left out unsettled results, the mean coefficient near 300 K was typically 9% from the measured one, and nine in ten were within 20%."}, "notes": ["Wavevectors q are in the reciprocal axes of the conventional cell.", "The values leave out spin–orbit coupling.", "The remaining notes are on the crystal's structure and ground state.", "The gap in r²SCAN+rVV10 is typically 20 to 30% too narrow, by our tests."], "structure": {"cell": {"a": 5.934, "b": 6.011, "c": 11.674}, "sites": [["Mg", "4c", 0, 0.25, 0.1169], ["Sn", "4c", 0, 0.25, 0.6235], ["As", "4a", 0.7562, 0, 0.25], ["P", "4b", 0.25, 0.9916, 0]], "relaxed_in": "r²SCAN+rVV10", "starting_structure": "a calculated one from the Open Quantum Materials Database"}, "values": {"mean_linear_expansion_at_300_K_1e-6_per_K": null}, "ground_state": {"method": "r²SCAN+rVV10", "program": "dft", "energy_above_hull_meV_per_atom": 3, "magnetic_order": "none"}, "notes_on_the_results": {"notes": ["The expansion isn't settled, since its modes vary too much over the zone: a set of wavevectors and a finer one give mean linear coefficients of 4.3 and 4.4 × 10⁻⁶/K, and differ by up to 1.2 along an axis. The numbers that follow may be far off, and aren't counted as results. The phonons are frozen waves at 3 special wavevectors, in supercells of up to 32 atoms, with the crystal pulled and pushed by up to 0.8%. As a check, a set that samples the zone more coarsely (2 special wavevectors, in supercells of up to 32 atoms) gives a mean coefficient of 4.3 × 10⁻⁶/K and a mean Grüneisen parameter of 0.52, both at 300 K. Along an axis the two sets' coefficients differ by up to 1.2 × 10⁻⁶/K. Both sets were chosen by the learned potentials PET-OMAD and PET-MAD, which give 5.2 and 3.5 × 10⁻⁶/K for the mean coefficient at 300 K, on structures that the potentials relaxed and DFT didn't.", "At 300 K the mean linear coefficient is 4.4 × 10⁻⁶/K: 4.6 along a, 4.8 along b and 3.7 along c. The mean coefficient is 0.4 at 100 K, 3.3 at 200 K, 4.8 at 400 K, 5.0 at 500 K, 5.2 at 700 K, 5.3 at 1000 K and 5.4 at 1300 K, and averages 5.1 from 300 to 1000 K. The modes and the stiffness are kept as at 0 K, so above 300 K a real crystal's coefficient usually rises further than these do.", "At 300 K the coefficient is the mean Grüneisen parameter, 0.53, times the heat capacity, 1.44 J/(K cm³), over three times the bulk modulus, 58.4 GPa by Reuss's bound, all at the volume that zero-point motion gives at 0 K. The first two multiply to the thermal pressure coefficient, by which the pressure rises at fixed volume: 0.77 MPa/K. The full quasi-harmonic approximation, which lets the crystal soften as it swells and here, as a simplification, takes each frequency as a straight line in the strain, gives 4.5 × 10⁻⁶/K, and in insulators tends to overshoot.", "The lowest third of the modes, at 77 cm⁻¹ on average and with 45% of their kinetic energy on Sn, have a Grüneisen parameter of −0.73, and add −2.2 × 10⁻⁶/K to the mean coefficient. For the middle third (210 cm⁻¹, 36% on As) those are 1.02 and 2.8, and for the highest (321 cm⁻¹, 49% on P) 1.51 and 3.7. In the coarser set of wavevectors the parameters differ from these by up to 0.06, and the frequencies by up to 1%.", "Modes with a negative Grüneisen parameter, which stiffen as the crystal swells, take 2.2 × 10⁻⁶/K from the mean coefficient, which is 34% of what the rest adds. In the coarser set that share is 35%. They lie at 69 cm⁻¹ on average, with 47% of their kinetic energy on Sn.", "If the cell were held, the thermal pressure would grow by 0.76 along a, 0.80 along b and 0.75 along c, in MPa/K. The compliances that turn that into strain, at the volume of 0 K, are S₁₁ = 22.4, S₂₂ = 20.2, S₃₃ = 23.5, S₁₂ = −6.75, S₁₃ = −9.50 and S₂₃ = −8.25 per TPa.", "Zero-point motion changes the static crystal's volume by +0.43%, and warming to 300 K by a further +0.16%, which makes 26.18 Å³ per atom. That takes the bulk modulus from the static crystal's 59.3 GPa to 58.0. The heat capacity at 300 K is 22.7 J/(K·mol of atoms) at constant volume, and 22.7 at constant pressure.", "The calculated modes' frequencies follow, in cm⁻¹ at the volume of 0 K, with each one's Grüneisen parameter under an even pressure in brackets. At q = (1/4, 1/4, 1/2), which stands for 50.0% of the zone: 43 (−1.33), 45 (−1.03), 67 (−1.19), 71 (−1.29), 82 (−1.11), 93 (−0.34), 102 (−0.34), 111 (0.01), 139 (0.45), 180 (0.95), 191 (0.98), 199 (1.03), 227 (1.21), 234 (1.21), 245 (1.21), 264 (1.25), 281 (1.54), 291 (1.48), 317 (1.48), 321 (1.39), 331 (1.45), 334 (1.45), 339 (1.69), 356 (1.58). At q = (1/4, 1/4, 0), which stands for 25.0% of the zone: 37 (−1.15), 53 (−0.30), 74 (0.22), 77 (−1.20), 81 (−0.66), 89 (−0.70), 94 (−0.21), 109 (−0.13), 136 (−0.15), 190 (0.94), 193 (0.89), 205 (1.06), 223 (1.16), 233 (1.25), 237 (1.28), 258 (1.27), 281 (1.53), 290 (1.56), 317 (1.41), 323 (1.30), 329 (1.54), 335 (1.54), 339 (1.70), 362 (1.50). At q = (1/4, 1/4, 1), which stands for 25.0% of the zone: 55 (−1.19), 63 (−0.73), 64 (−0.89), 70 (−0.57), 84 (−0.75), 90 (−0.55), 94 (−0.79), 101 (−0.47), 151 (0.73), 166 (0.89), 190 (1.00), 199 (1.08), 228 (1.24), 235 (1.19), 250 (1.15), 269 (1.20), 283 (1.58), 288 (1.46), 316 (1.64), 321 (1.32), 333 (1.65), 334 (1.14), 340 (1.66), 350 (1.68).", "In DFT the crystal has no imaginary mode at the wavevectors that were calculated for these numbers, near the volume that zero-point motion gives it. It is stable throughout the zone in the learned potentials PET-OMAD, PET-MAD and PET-OMat, on structures that the potentials relaxed and DFT didn't. Left out are defects, melting and other changes of phase, and any anharmonicity beyond the modes' shift with strain.", "A separate calculation of its harmonic spectrum, by frozen waves, found no imaginary mode at its own wavevectors."]}, "run_times": {"this_property": ["The learned potential PET-OMAD, relaxation, and quasi-harmonic phonons in supercells (8-atom unit cell): 86 s on 4 vCPUs (AMD EPYC).", "The learned potential PET-MAD, relaxation, and quasi-harmonic phonons in supercells (8-atom unit cell): 1.9 min on 4 vCPUs (AMD EPYC).", "The learned potential PET-OMat, relaxation, and quasi-harmonic phonons in supercells (8-atom unit cell): 87 s on 4 vCPUs (AMD EPYC).", "r²SCAN+rVV10 single point, 24 runs (8 atoms, 135 k-points): 13 to 19 s each on 4 vCPUs (AMD EPYC), summing to 6.4 min.", "r²SCAN+rVV10 single point, 288 runs (32 atoms): from 20 s to 69 s (both of those: 30 k-points) on 16 vCPUs, summing to 2.4 h.", "Together these used 39 vCPU-hours."]}}